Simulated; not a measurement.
{"formula": "Ru2HfSi", "space_group": "Fm-3m", "property": "electronic permittivity and Born charges", "method": {"name": "HSE06 perturbation theory, with the ions held, on the structure from r²SCAN", "program": "dft", "known_error": "In our tests of HSE06 on 19 crystals without moments, the electronic permittivity was typically 2% from the measured one, and at worst 35% too low."}, "notes": ["The indices and the reflectance, at normal incidence, hold well below the gap and above the vibrations, and the polarisability is by Clausius and Mossotti's relation.", "The structure's stability wasn't tested in HSE06.", "The values leave out spin–orbit coupling.", "The remaining notes are on the crystal's structure and ground state.", "In an intermetallic compound, boride, carbide or silicide of a transition metal, the gap in r²SCAN can be too wide as well as too narrow."], "caution": "Some of these results are doubtful; see the notes after them.", "structure": {"cell": {"a": 6.146}, "sites": [["Ru", "8c", 0.25, 0.25, 0.25], ["Hf", "4a", 0, 0, 0], ["Si", "4b", 0.5, 0.5, 0.5]], "relaxed_in": "r²SCAN", "starting_structure": "a calculated one from the Open Quantum Materials Database"}, "values": {"electronic_permittivity": 20.5, "refractive_index": 4.53, "principal_refractive_indices": [4.53, 4.53, 4.53], "birefringence": 0.0, "reflectance_below_the_gap": 0.407, "electronic_polarisability_Å3_per_formula_unit": 12.0, "electronic_permittivity_tensor": [[20.5, 0, 0], [0, 20.5, 0], [0, 0, 20.5]], "born_charges_e": [{"site": "Ru", "mean": -5.03}, {"site": "Hf", "mean": 5.58}, {"site": "Si", "mean": 4.49}]}, "ground_state": {"method": "r²SCAN", "program": "dft", "energy_above_hull_meV_per_atom": 0, "magnetic_order": "none"}, "notes_on_the_results": {"notes": ["Where the gap without exact exchange is narrow or closed, as it is here, HSE06's electronic permittivity can be far off."]}, "run_times": {"this_property": ["HSE06 single point (4 atoms, 5×5×5 k-mesh): 6 s on 16 vCPUs (AMD EPYC).", "HSE06 DFPT permittivity and Born charges with their ground state (4 atoms, 5×5×5 k-mesh, 8×8×8 non-uniform k-mesh for the field's response in a reduced basis, 3×3×3 k-mesh for the exact exchange in that response): 80 s on 16 vCPUs (AMD EPYC).", "Together these used 23 vCPU-minutes."]}}